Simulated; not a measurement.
{"formula": "Y3CuGeSe7", "space_group": "P6_3", "property": "large polarons", "method": {"name": "r²SCAN, by Fröhlich's model and Feynman's solution of it, from the band masses, the Born charges and the vibrations at Γ", "program": "dft", "known_error": "In our tests on six simple semiconductors and halides, the electrons' coupling lay within 20% of the value that follows from measurements in five (listed by Devreese, arXiv:cond-mat/0004497) and was half of it in CuCl (whose measured phonon we took from memory), and holes, edges of d or f bands and compounds of Pb, Bi or Po weren't tested."}, "notes": ["Spin–orbit coupling is left out. Where an edge is made of the levels of Se, other than s levels, it can change that carrier's mass severalfold, and the other values change with the mass.", "Masses are in electron masses, at the polar phonons' energy from each band edge, and α is the Fröhlich coupling. The model leaves out short-range forces, which can trap a carrier whatever its α.", "Here k is in the reciprocal vectors of the cell that is given.", "The remaining notes are on the crystal's structure and ground state.", "r²SCAN puts Cu's and Ag's filled d levels too high, so such a compound's gap is typically 0.6 to 1.1 eV too narrow, and can close."], "caution": "Some of these results are doubtful; see the notes after them.", "values": {"electron_frohlich_coupling": 0.958, "electron_polaron_binding_meV": 24, "electron_polaron_mass_m_e": 0.56, "hole_frohlich_coupling": 1.32, "hole_polaron_binding_meV": 33, "hole_polaron_mass_m_e": 1.1, "mean_longitudinal_polar_phonon_meV": 25}, "structure": {"cell": {"a": 10.267, "c": 6.18}, "sites": [["Y", "6c", 0.1406, 0.3573, 0], ["Cu", "2a", 0, 0, 0.4282], ["Ge", "2b", "1/3", "2/3", 0.5832], ["Se", "2b", "1/3", "2/3", 0.2038], ["Se", "6c", 0.0938, 0.5724, 0.7456], ["Se", "6c", 0.1064, 0.2615, 0.4491]], "relaxed_in": "r²SCAN", "starting_structure": "a calculated one from the Materials Project"}, "ground_state": {"method": "r²SCAN", "program": "dft", "energy_above_hull_meV_per_atom": 9, "magnetic_order": "none"}, "notes_on_the_results": {"notes": ["ε∞ is 8.39 and ε₀ is 16.5, and 1/ε∞ − 1/ε₀, as a mean over directions, is 0.0584. The longitudinal polar modes that screen most lie between 17 and 35 meV.", "Electrons, at a point near k = (0, 0, 0.34): the conductivity mass is 0.47, and α uses ⟨√m⟩² = 0.48. Summed over the polar modes, α is 0.96, and with a mean phonon of 25 meV the length √(ħ/2mω) is 17.7 Å. The polaron is bound by 24.3 meV, and its mass is 0.56.", "Holes, at a point near k = (0, 0, 0.29): the conductivity mass is 0.80, and α uses ⟨√m⟩² = 0.89. Summed over the polar modes, α is 1.32, and with a mean phonon of 25 meV the length √(ħ/2mω) is 13.1 Å. The polaron is bound by 33.2 meV, and its mass is 1.1. With the band's anisotropy, the coupling is taken to add to the polaron's mass as α = 1.52 would in a round band. By direction and band, the masses run from about 0.56 to 2.6 or more, so one mass stands for them only roughly.", "With so narrow a calculated gap, ε∞ and a light band's mass can be far off, and the polarons' values with them."]}, "run_times": {"this_property": ["r²SCAN DFPT Γ-point phonons, permittivity and Born charges with their ground state (24 atoms, 45 k-points, further k-points of its own for the field's response): 3.3 min on 16 vCPUs (AMD EPYC).", "r²SCAN single point with band energies, 2 runs (24 atoms, 36 k-points, bands at 64 k-points): 25 to 55 s each on 16 vCPUs.", "r²SCAN single point with band energies, 2 runs (24 atoms, 36 k-points, bands at 1 k-point): 38 to 40 s each on 4 vCPUs (AMD EPYC).", "Together these used 80 vCPU-minutes."]}}